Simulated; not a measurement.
{"formula": "CaFePuO6", "space_group": "P-31c", "property": "magnetic ground state among collinear orders", "method": {"name": "r²SCAN+U (U = 2.5 eV on Fe)", "program": "dft", "known_error": "On oxides and halides with a U in our tests, it told rightly whether a magnet has a net moment or is an antiferromagnet in 158 of 184, missed measured ordered moments by 0.3 μB on average, and gave an order to 10 of 11 that really have none."}, "notes": ["The moments are spins alone, and a site's is that within a sphere whose radius is about 0.4 of its atom's shortest bond.", "The values with spin–orbit coupling rest on a further run, with no atom moved and the spins started along c. All the others leave it out. A small change in an actinide's spin doesn't show that the coupling matters little.", "A partly filled 5f shell has several states in r²SCAN, and a calculation can end in one that is up to 0.1 eV per atom above the lowest, with another gap and another ranking of the magnetic orders.", "The moments on plutonium are the spins alone, without the orbital moment, which opposes the spin and is usually as large or larger. The real moments on plutonium, and their order, may be quite different, or they may vanish.", "r²SCAN puts the filled 5f levels of plutonium too high and the empty ones too low, so the real gap may be much wider than r²SCAN's, as it was by 1.5 to 2 eV in our tests of three dioxides.", "With spin–orbit coupling a gap in r²SCAN+U is usually too narrow, so it needn't be nearer the real one than the gap without."], "caution": "Some of these results are doubtful; see the notes after them.", "structure": {"cell": {"a": 5.302, "c": 9.964}, "sites": [["Ca", "2b", 0, 0, 0], ["Fe", "2c", "1/3", "2/3", 0.25], ["Pu", "2d", "2/3", "1/3", 0.25], ["O", "12i", 0.0039, 0.3632, 0.6417]], "relaxed_in": "r²SCAN+U (U = 2.5 eV on Fe)", "starting_structure": "a calculated one from the Alexandria database"}, "values": {"magnetic_order": "ferromagnetic", "kind_of_order_is_decided_in_this_method": false, "net_moment_μB_per_formula_unit": 6.0, "magnetisation_T": 0.58, "site_moments_μB": {"Fe": 3.96, "Pu": 1.2, "O": 0.05}, "with_spin_orbit": {"sizes_of_spin_moments_μB": {"Fe": 3.96, "Pu": 1.1}, "net_spin_moment_μB_per_formula_unit": 5.95}, "without_it_on_the_same_k_points": {"sizes_of_spin_moments_μB": {"Fe": 3.96, "Pu": 1.2}, "net_spin_moment_μB_per_formula_unit": 6.0}, "list_of_orders": [{"order": "parallel spins", "energy_meV_per_magnetic_atom": 0}, {"order": "spins opposed in none of the Fe–Pu pairs at 3.06 Å and half at 4.98 Å", "energy_meV_per_magnetic_atom": 0.3}, {"order": "spins opposed in none of the Fe–Pu pairs at 3.06 Å and all at 4.98 Å", "energy_meV_per_magnetic_atom": 0.6}, {"order": "spins opposed in 1/3 of the Fe–Pu pairs at 3.06 Å and none at 4.98 Å", "energy_meV_per_magnetic_atom": 1.7}, {"order": "spins opposed in all of the Fe–Pu pairs at 3.06 Å and none at 4.98 Å", "energy_meV_per_magnetic_atom": 7.6}, {"order": "Fe opposed to Pu (spins opposed in all of the Fe–Pu pairs at 3.06 Å and all at 4.98 Å)", "energy_meV_per_magnetic_atom": 8.1}]}, "ground_state": {"method": "r²SCAN+U", "program": "dft", "energy_above_hull_meV_per_atom": 54}, "notes_on_the_results": {"notes": ["By their coarse meshes of k-points, the list's energies can be several meV off.", "The magnetic order is undecided, since the lowest states are too close to rank with confidence. One of them has opposed spins and no net moment, and the values are for another.", "This is the lowest state found from 13 collinear starts. The list's distances and energies, per Fe or Pu atom, are from rougher runs with fewer k-points, on the structure relaxed from parallel spins. With the full k-points, and relaxed only where that promised a gain, the best other state lies 0.3 meV per Fe or Pu atom higher. In the rougher runs, an opposed order at +1.8 meV per Fe or Pu atom has a gap in r²SCAN+U that is 0.08 eV wider than parallel spins'. The list leaves out further states, from +1.8 up."]}}